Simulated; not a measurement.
{"formula": "Tl3TaS4", "space_group": "I-43m", "property": "formation and cohesive energy", "units": {"formation energy": "eV per atom", "cohesive energy": "eV per atom"}, "notes": ["The measured volume is a single paper's, mostly at room temperature, and other papers' can differ from it by 1 or 2%.", "These energies are for 0 K, without zero-point motion, and without spin–orbit coupling unless their method names it.", "The starting structure is a measured one from the Crystallography Open Database, with 8 atoms in the primitive cell.", "A method without structure_from relaxed the crystal itself. Its time sums all of its runs on this crystal, with any search of magnetic orders. A method with structure_from starts from that ground state, whose runs its time leaves out, and so does one with relaxed_again_from, which then relaxes the crystal by its own method. Runs on elements and free atoms, which many crystals share, are mostly left out too. Machines differ, so like runs' times can differ severalfold. K-points are counted before symmetry."], "calculated": {"the local density approximation": [{"method": "LDA", "program": "our DFT code", "notes": ["Its PAW files were made for PBE, and in tests two programs' LDA formation energies typically differed by 0.01 eV per atom, and by 0.02 in oxides."], "values": {"formation energy": -0.615}, "volume_above_measured_percent": -7.8, "vCPU_hours": 0.041, "longest_run": "Our DFT code, LDA single point with band energies (8 atoms, 4×4×4 k-mesh, bands at 25 k-points): 11 s on 4 vCPUs (Intel Xeon)"}], "GGAs": [{"method": "BLYP", "program": "our DFT code", "values": {"formation energy": -0.833}, "volume_above_measured_percent": 17.9, "vCPU_hours": 0.036, "longest_run": "Our DFT code, BLYP relaxation (8 atoms, 4×4×4 k-mesh, 6 steps): 10 s on 4 vCPUs (AMD EPYC)"}, {"method": "PBE", "program": "VASP 6.6.1", "values": {"formation energy": -0.693}, "volume_above_measured_percent": 6.9}, {"method": "PBE", "program": "our DFT code", "values": {"formation energy": -0.699}, "volume_above_measured_percent": 6.9, "vCPU_hours": 0.061, "longest_run": "Our DFT code, PBE relaxation (8 atoms, 4×4×4 k-mesh, 5 steps): 14 s on 4 vCPUs (Intel Xeon)"}, {"method": "PBEsol", "program": "our DFT code", "values": {"formation energy": -0.633}, "volume_above_measured_percent": -2.7, "vCPU_hours": 0.049, "longest_run": "Our DFT code, PBEsol single point with band energies (8 atoms, 4×4×4 k-mesh, bands at 25 k-points): 11 s on 4 vCPUs (Intel Xeon)"}, {"method": "PBEsol", "program": "VASP 6.6.1", "values": {"formation energy": -0.629}, "volume_above_measured_percent": -2.7}, {"method": "revPBE", "program": "our DFT code", "values": {"formation energy": -0.702}, "volume_above_measured_percent": 14.3, "vCPU_hours": 0.042, "longest_run": "Our DFT code, revPBE single point with band energies (8 atoms, 32 k-points, bands at 8 k-points): 10 s on 4 vCPUs (Intel Xeon)"}, {"method": "RPBE", "program": "our DFT code", "values": {"formation energy": -0.719}, "volume_above_measured_percent": 17.1, "vCPU_hours": 0.063, "longest_run": "Our DFT code, RPBE relaxation (8 atoms, 4×4×4 k-mesh, 6 steps): 17 s on 4 vCPUs (Intel Xeon)"}], "GGAs with dispersion forces": [{"method": "BEEF-vdW", "program": "VASP 6.6.1", "values": {"formation energy": -0.755}, "volume_above_measured_percent": 11.4}, {"method": "optB86b-vdW", "program": "VASP 6.6.1", "values": {"formation energy": -0.706}, "volume_above_measured_percent": 0.1}, {"method": "optB88-vdW", "program": "VASP 6.6.1", "values": {"formation energy": -0.766}, "volume_above_measured_percent": 2.5}, {"method": "PBE+D3", "program": "our DFT code", "values": {"formation energy": -0.677}, "volume_above_measured_percent": -0.2, "vCPU_hours": 0.061, "longest_run": "Our DFT code, PBE+D3 relaxation (8 atoms, 4×4×4 k-mesh, 6 steps): 17 s on 4 vCPUs (Intel Xeon)"}, {"method": "rev-vdW-DF2", "program": "VASP 6.6.1", "values": {"formation energy": -0.712}, "volume_above_measured_percent": 0.9}, {"method": "revPBE+D3", "program": "our DFT code", "caution": "Some of these results are doubtful; see the notes after them.", "values": {"formation energy": -0.683}, "volume_above_measured_percent": -0.8, "vCPU_hours": 0.052, "longest_run": "Our DFT code, revPBE+D3 single point (8 atoms, 4×4×4 k-mesh, spin-polarised): 13 s on 4 vCPUs (Intel Xeon)", "notes_on_the_results": {"notes": ["D3's coefficients change steeply with this crystal's size, which may have given it a false cell, energy, modulus or magnetic order."]}}, {"method": "rVV10", "program": "VASP 6.6.1", "values": {"formation energy": -0.733}, "volume_above_measured_percent": 3.2}, {"method": "vdW-DF-cx", "program": "VASP 6.6.1", "values": {"formation energy": -0.67}, "volume_above_measured_percent": -2.2}, {"method": "vdW-DF2", "program": "VASP 6.6.1", "values": {"formation energy": -0.901}, "volume_above_measured_percent": 14.7}, {"method": "vdW-DF3-opt2", "program": "VASP 6.6.1", "values": {"formation energy": -0.705}, "volume_above_measured_percent": -0.2}], "meta-GGAs": [{"method": "LAK", "program": "VASP 6.6.1", "values": {"formation energy": -0.929}, "volume_above_measured_percent": 10.4}, {"method": "MS2", "program": "VASP 6.6.1", "values": {"formation energy": -0.658}, "volume_above_measured_percent": 0.7}, {"method": "OFR2", "program": "VASP 6.6.1", "notes": ["In our tests this functional took one or more elements, which it isn't run on, to energies that seem too low by over 0.1 eV per atom. A compound could do the same."], "values": {"formation energy": -0.724}, "volume_above_measured_percent": -1.2}, {"method": "revTPSS", "program": "VASP 6.6.1", "notes": ["In our tests this functional took one or more elements, which it isn't run on, to energies that seem too low by over 0.1 eV per atom. A compound could do the same."], "values": {"formation energy": -0.641}, "volume_above_measured_percent": 0.5}, {"method": "r²SCAN", "program": "our DFT code", "values": {"formation energy": -0.817, "cohesive energy": 4.07}, "volume_above_measured_percent": 3.0, "vCPU_hours": 0.051, "longest_run": "Our DFT code, r²SCAN single point (8 atoms, 3×3×3 k-mesh): 11 s on 4 vCPUs (Intel Xeon Platinum 8488C)"}, {"method": "r²SCAN", "program": "VASP 6.6.1", "values": {"formation energy": -0.821, "cohesive energy": 4.05}, "volume_above_measured_percent": 3.0}, {"method": "r²SCAN", "program": "ABINIT 10.8.3", "values": {"formation energy": -0.826}, "volume_above_measured_percent": 3.4}, {"method": "r²SCAN+D3", "program": "our DFT code", "values": {"formation energy": -0.799}, "volume_above_measured_percent": 0.1, "vCPU_hours": 0.068, "longest_run": "Our DFT code, r²SCAN+D3 single point (8 atoms, 4×4×4 k-mesh, spin-polarised): 16 s on 4 vCPUs (Intel Xeon)"}, {"method": "r²SCAN+D4", "program": "our DFT code", "values": {"formation energy": -0.822}, "volume_above_measured_percent": 3.3, "vCPU_hours": 0.048, "longest_run": "Our DFT code, r²SCAN+D4 relaxation (8 atoms, 6×6×6 k-mesh, 2 steps): 18 s on 4 vCPUs (Intel Xeon)"}, {"method": "r²SCAN+rVV10", "program": "our DFT code", "values": {"formation energy": -0.79, "cohesive energy": 4.25}, "volume_above_measured_percent": -0.7, "vCPU_hours": 0.086, "longest_run": "Our DFT code, r²SCAN+rVV10 single point with band energies (8 atoms, 4×4×4 k-mesh, bands at 32 k-points): 18 s on 4 vCPUs (Intel Xeon)"}, {"method": "r²SCAN-L", "program": "VASP 6.6.1", "notes": ["In our tests this functional took one or more elements, which it isn't run on, to energies that seem too low by over 0.1 eV per atom. A compound could do the same."], "values": {"formation energy": -0.833}, "volume_above_measured_percent": 4.0}, {"method": "SCAN", "program": "VASP 6.6.1", "values": {"formation energy": -0.771}, "volume_above_measured_percent": 1.5}, {"method": "r²SCAN+rVV10, corrected for spin–orbit coupling", "program": "our DFT code", "structure_from": "r²SCAN+rVV10", "spin_orbit_shift_from": {"formation energy": "r²SCAN+rVV10+SOC in our DFT code"}, "values": {"formation energy": -0.731}, "vCPU_hours": 0.033, "longest_run": "Our DFT code, r²SCAN+rVV10+SOC single point with band energies (8 atoms, 3×3×3 k-mesh, bands at 8 k-points): 10 s on 4 vCPUs (AMD EPYC)"}, {"method": "r²SCAN, corrected for spin–orbit coupling", "program": "our DFT code", "structure_from": "r²SCAN", "spin_orbit_shift_from": {"formation energy": "r²SCAN+SOC in our DFT code"}, "values": {"formation energy": -0.757}, "vCPU_hours": 0.0078, "H100_GPU_hours": 0.00084, "longest_run": "Our DFT code, r²SCAN+SOC single point with band energies (8 atoms, 3×3×3 k-mesh, bands at 7 k-points): 7 s on 4 vCPUs (AMD EPYC 9R45)"}], "hybrid functionals": [{"method": "B3LYP", "program": "our DFT code", "values": {"formation energy": -0.902}, "volume_above_measured_percent": 14.2, "vCPU_hours": 0.23, "longest_run": "Our DFT code, B3LYP relaxation (8 atoms, 3×3×3 k-mesh, 5 steps): 23 s on 16 vCPUs (AMD EPYC)"}, {"method": "HSE06", "program": "our DFT code", "values": {"formation energy": -0.755}, "volume_above_measured_percent": 5.4, "vCPU_hours": 0.24, "longest_run": "Our DFT code, HSE06 relaxation (8 atoms, 3×3×3 k-mesh, 5 steps): 18 s on 16 vCPUs (AMD EPYC)"}, {"method": "HSE06", "program": "VASP 6.6.1", "values": {"formation energy": -0.754}, "volume_above_measured_percent": 5.3}, {"method": "HSE06+D3", "program": "our DFT code", "values": {"formation energy": -0.696}, "volume_above_measured_percent": -3.7, "vCPU_hours": 0.23, "longest_run": "Our DFT code, HSE06+D3 relaxation (8 atoms, 3×3×3 k-mesh, 4 steps): 18 s on 16 vCPUs (Intel Xeon)"}, {"method": "HSEsol", "program": "our DFT code", "values": {"formation energy": -0.709}, "volume_above_measured_percent": -1.5, "vCPU_hours": 0.48, "longest_run": "Our DFT code, HSEsol relaxation (8 atoms, 3×3×3 k-mesh, 5 steps): 56 s on 16 vCPUs (AMD EPYC)"}, {"method": "PBE0", "program": "our DFT code", "values": {"formation energy": -0.776}, "volume_above_measured_percent": 5.1, "vCPU_hours": 0.24, "longest_run": "Our DFT code, PBE0 relaxation (8 atoms, 3×3×3 k-mesh, 5 steps): 26 s on 16 vCPUs (Intel Xeon)"}, {"method": "r²SCAN0", "program": "our DFT code", "values": {"formation energy": -0.86}, "volume_above_measured_percent": 3.2, "vCPU_hours": 0.2, "longest_run": "Our DFT code, r²SCAN0 relaxation (8 atoms, 3×3×3 k-mesh, 4 steps): 18 s on 16 vCPUs (AMD EPYC)"}, {"method": "r²SCANh", "program": "our DFT code", "values": {"formation energy": -0.836}, "volume_above_measured_percent": 3.1, "vCPU_hours": 0.22, "longest_run": "Our DFT code, r²SCANh single point (8 atoms, 4×4×4 k-mesh): 18 s on 16 vCPUs (AMD EPYC)"}, {"method": "HSE06, corrected for spin–orbit coupling", "program": "our DFT code", "structure_from": "HSE06", "spin_orbit_shift_from": {"formation energy": "r²SCAN+SOC in our DFT code"}, "values": {"formation energy": -0.695}, "vCPU_hours": 0.47, "longest_run": "Our DFT code, HSE06+SOC single point with band energies (8 atoms, 3×3×3 k-mesh, bands at 3 k-points): 95 s on 16 vCPUs (AMD EPYC)"}]}, "without_a_value": [{"methods": ["AM05 in VASP"], "why": "It ran, and gave no value of this that we count. Its report says: Elemental S couldn't be calculated in AM05, so there is no formation energy."}]}